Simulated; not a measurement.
{"formula": "Ba3Pd2Au3", "space_group": "Cmcm", "property": "Bader charges", "method": {"name": "r²SCAN, with Bader's analysis of the density", "program": "our DFT code", "known_error": "In our tests on over 100 crystals, our DFT code's and VASP's mean charges of an element differed by 0.01 e in the median, and by about 0.3 e at most, in perchlorates, where our DFT code's match a calculation with all the electrons."}, "notes": ["Sites are numbered by element in the order of the structure's list, and are given only where an element's atoms differ by 0.05 e or more.", "A Bader charge is not an oxidation state: in a salt it's usually smaller, and in an alloy it also counts how the atoms share the space.", "Our own script averages the atoms' charges, and gives any maximum of the density on a bond between two like atoms of a non-metal or metalloid to those atoms.", "Electrons between the atoms, as in an electride, count as an atom's unless the density has a maximum there.", "The values leave out spin–orbit coupling."], "structure": {"cell": {"a": 4.603, "b": 11.788, "c": 17.104}, "sites": [["Ba", "4c", 0, 0.0956, 0.25], ["Ba", "8f", 0, 0.3709, 0.0877], ["Pd", "8f", 0, 0.3311, 0.6201], ["Au", "4c", 0, 0.8086, 0.25], ["Au", "8f", 0, 0.0854, 0.056]], "relaxed_in": "r²SCAN", "starting_structure": "a calculated one from the Alexandria database"}, "values": {"mean_charges_e": {"Ba": 1.31, "Pd": -0.69, "Au": -0.86}, "charges_of_unlike_sites_e": {"Ba1": 1.28, "Ba2": 1.33, "Au1": -1.01, "Au2": -0.78}, "mean_basin_volumes_Å3": {"Ba": 27.7, "Pd": 26.8, "Au": 31.8}}, "ground_state": {"method": "r²SCAN", "program": "our DFT code", "energy_above_hull_meV_per_atom": 17, "magnetic_order": "none"}, "run_times": {"this_property": ["Our DFT code, r²SCAN single point with Bader charges (16 atoms, 216 k-points): 29 s on 16 vCPUs (AMD EPYC)."]}}